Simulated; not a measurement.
{"formula": "MgCdTe2", "space_group": "I-42d", "property": "point defect", "of": {"defect": "interstitial Te"}, "method": {"name": "r²SCAN+rVV10 supercell at one k-point, searched from several starting structures in PBEsol, corrected for its size, and set against HSE06's band edges", "program": "VASP 6.6.1, with our DFT code for the band edges and the permittivity, and pydefect 0.10.1 for the correction", "known_error": "This sort of defect wasn't checked systematically, but donors' levels deeper than 0.1 eV were 0.4 eV from measured ones on average, and anion vacancies' 0.6 eV; formation energies were 0.5 eV off for Schottky and Frenkel pairs, nearly all in halides, and a like calculation of neutral oxygen vacancies was 0.8 eV off."}, "notes": ["Charges from +4 to −2 were calculated, in a supercell of 48 atoms whose images lie 12.1 Å apart. There, at one mean-value k-point, away from Γ, VASP relaxed 23 defect structures with PBEsol, and then, with r²SCAN+rVV10, the best at each charge that the defect held. A relaxation stops, often at its first step in the second functional, once it is predicted to gain under 4 meV more in the first or 8 meV in the second, and that gain is counted. One that runs out of steps may have up to 50 meV left. The size correction (after Kumagai and Oba) uses a static permittivity of 8.6 to 8.7 by axis.", "Each charge's spin was chosen in PBEsol, at a k-point that splits degenerate levels, so a higher one may be the true one. Only its likeliest places were calculated, so a lower one may have been missed. Only the nearest neighbours are listed, so longer bonds may be left out.", "The remaining notes are on the crystal's structure and ground state.", "The gap in r²SCAN+rVV10 is typically 20 to 30% too narrow, by our tests.", "With spin–orbit coupling a gap in r²SCAN+rVV10 is usually too narrow, so it needn't be nearer the real one than the gap without."], "caution": "Some of these results are doubtful; see the notes after them.", "values": {"stable_charges": null, "transition_levels": null, "formation_energy_with_fermi_level_at_valence_band_top_eV": null, "formation_energy_with_fermi_level_in_mid_gap_eV": null}, "structure": {"cell": {"a": 6.471, "c": 12.977}, "sites": [["Mg", "4a", 0, 0, 0], ["Cd", "4b", 0, 0, 0.5], ["Te", "8d", 0.2441, 0.25, 0.125]], "relaxed_in": "r²SCAN+rVV10", "starting_structure": "a calculated one from the Materials Project"}, "ground_state": {"method": "r²SCAN+rVV10", "program": "our DFT code", "energy_above_hull_meV_per_atom": 3, "magnetic_order": "none"}, "notes_on_the_results": {"notes": ["The band edges are HSE06's, by our DFT code, 2.5 eV apart. Aligned by the mean electrostatic potential, HSE06's valence-band top lies 0.25 eV below r²SCAN+rVV10's, and its conduction-band bottom 0.09 eV above r²SCAN+rVV10's, whose gap is 2.11 eV with the supercell's settings. These values leave out spin–orbit coupling, which narrows the ground state's gap by 0.26 eV. Unless it is said below, a deep level stays put while those edges move, so its depth changes by that edge's shift.", "The defect's levels aren't settled, since at a charge of −2 the whole cell rearranged. Started from the same rearrangement, the perfect supercell gains nothing that matters in PBEsol, so the rearrangement is the defect's own, and reaches too far for this cell.", "The study goes on without counting those runs of the defect, so none of the numbers below is settled. That leaves no calculated state at a charge of −2, though one there may be stable. It may lie far lower, so any formation energy below may be far too high, and any charge beyond those that were calculated is a guess. As the Fermi level rises through the gap, the defect's charge goes from +2 to +1, then 0, then −1. (+2/+1) lies 0.15 eV above the valence-band top and 2.30 eV below the conduction-band bottom. (+1/0) lies 0.41 eV above the valence-band top and 2.04 eV below the conduction-band bottom. (0/−1) lies 2.31 eV above the valence-band top and 0.14 eV below the conduction-band bottom.", "At a charge of −1, with one unpaired electron and 71% of the atoms' spin on two Te, it has 1 Cd at 2.75 Å, 3 Mg at 2.84 to 3.19 Å and 1 Te at 3.18 Å, and one Te atom has moved 1.5 Å away from it. At a charge of 0, it has 2 Mg at 2.67 to 2.89 Å and 1 Te at 2.78 Å, and one Te atom has moved 1.3 Å away from it. At a charge of +1, with one unpaired electron and 69% of the atoms' spin on two Te, it has 1 Te at 2.72 Å and 2 Mg at 2.75 to 3.04 Å, and one Te atom has moved 1.4 Å away from it. At a charge of +2, it has 2 Mg at 2.75 to 3.31 Å and 2 Te at 2.77 to 2.88 Å, and one Mg atom has moved 1.4 Å away from it.", "Formation energy, not settled: 1.80 eV with the Fermi level in mid-gap (1.24 eV at the valence-band top and 1.66 eV at the conduction-band bottom), under the conditions of growth that favour the defect most, with a chemical potential, counted from the element at 0 K, of −0.09 eV for Te, in equilibrium with solid CdTe from the Materials Project and solid MgTe₂ from the Materials Project. Under the conditions that favour it least, it costs 0.95 eV more. These energies put the crystal 3 meV per atom above its competing phases of other formulas, which is within the functional's error, so it is taken as level with them, which narrows the chemical potentials' range or fixes them.", "At a charge of +1 the defect can capture an electron from the conduction-band bottom, which frees 2.04 eV. Its luminescence isn't settled, since its levels aren't, so these numbers are only for information. The atoms then move, by 4.0 amu^½ Å in mass-weighted distance, and give 0.24 eV to phonons, so the emission peaks at 1.80 eV. Of that relaxation, 0.08 eV is the correction for the cell's size, mostly for the ions' polarisation beyond it. The motion and its forces are only those within the cell. By the forces that set off that motion, the phonons' mean energy is 22 meV, and so the Huang–Rhys factor is 11. That makes the band 0.17 eV wide at half its height in the cold, and 0.27 eV at 300 K. The two states' parabolas cross 3.4 eV up, which is the classical barrier to capture without light. Any error in HSE06's gap passes into these energies.", "That near the valence-band top, and at so high a charge, (+2/+1) may not lie in the gap at all, given the error of the correction for the cell's size.", "These further numbers aren't settled. A state at a charge of −2 isn't counted, since the whole cell rearranged. If it is counted, then by r²SCAN+rVV10's own states, at +4, +3, +2, +1, 0, −1 and −2, (−1/−2) lies 0.02 eV below the conduction-band bottom."]}, "run_times": {"this_property": ["Our DFT code, r²SCAN single point, 2 runs (8 atoms): 8 s (32 k-points) and 11 s (147 k-points) on 4 vCPUs (AMD EPYC).", "Our DFT code, r²SCAN single point with band energies, 3 runs (8 atoms): from 6 s (32 k-points, bands at 3 k-points) to 11 s (32 k-points, bands at 39 k-points) on 4 vCPUs (AMD EPYC), summing to 27 s.", "Our DFT code, HSE06 single point (8 atoms, 32 k-points): 25 s on 16 vCPUs (AMD EPYC).", "Our DFT code, r²SCAN DFPT Γ-point phonons, permittivity and Born charges with their ground state (8 atoms, 75 k-points, further k-points of its own for the field's response): 50 s on 16 vCPUs (AMD EPYC).", "pydefect, finite-size charge corrections, 25 runs: 2 to 3 s each on 4 vCPUs, summing to 54 s.", "Its runs, timed or not, include those on the perfect crystal, and any on an element, but not those behind its hull of competing phases."]}}